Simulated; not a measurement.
{"formula": "Ti3Ta2Nb7", "space_group": "Immm", "property": "orbital make-up of the electronic states", "method": {"name": "r²SCAN, with Löwdin's projections of the states", "program": "our DFT code", "known_error": "In our tests on 61 crystals, our DFT code and VASP agreed within 0.05 eV on a centre and 1 point on a share nine times in ten, but another choice of orbitals often changes a share by 10 to 60% of itself, and typically moves a centre by 0.1 eV, or by 0.3 for an early metal's d and 0.7 for a metal's p."}, "notes": ["Our DFT code projects the states on free atoms' orbitals, made orthogonal by Löwdin's method, and our own script averages over energy, so counts and shares are approximate.", "A shell's centre is the mean energy of the middle 80% of its filled states, over all its element's atoms, and its marks are the means around their 10% and 90% points. Its count includes its share of the bonds, so a formally empty shell has one too.", "Energies are from the Fermi level, and states are counted down to −17 eV. A shell may have gaps between its marks, so its centre is a mean and needn't be a level. Weight in a distant band can pull a mark far out, and the centre too.", "Densities of states are of both spins, and are converged to about 5%, except beside narrow peaks and in dips. Those at the Fermi level are averaged over about 0.1 eV, so beside a steep edge they take in its tail.", "The rest of the states lies in shells that aren't named, such as most elements' outer s, or in no orbital, as between the atoms. Most metals' empty p shells aren't projected on, so their neighbours' counts and shares take in part of that weight.", "These states are calculated without spin–orbit coupling, which would split Ta 5d."], "values": {"filled_shells": {"Ti 3d": {"electrons_per_atom": 2.8, "centre_eV": -1.22, "lower_mark_eV": -2.9, "upper_mark_eV": -0.2}, "Ta 5d": {"electrons_per_atom": 4.0, "centre_eV": -1.59, "lower_mark_eV": -3.2, "upper_mark_eV": -0.3}, "Nb 4d": {"electrons_per_atom": 4.4, "centre_eV": -1.61, "lower_mark_eV": -3.2, "upper_mark_eV": -0.3}}, "states_at_the_fermi_level_per_eV_per_atom": 1.47, "mean_states_per_eV_per_atom_in_ranges_from_the_fermi_level": {"−1.5 to 0 eV": 1.58, "−0.3 to 0 eV": 1.7, "0 to 0.3 eV": 1.3, "0 to 1.5 eV": 0.79}, "shares_at_the_fermi_level_percent": {"Nb 4d": 45, "Ti 3d": 25, "Ta 5d": 15, "the rest": 15}, "states_at_the_fermi_level_per_eV_per_atom_of_its_element": {"Ti 3d": 1.45, "Ta 5d": 1.32, "Nb 4d": 1.14}}, "structure": {"cell": {"a": 3.291, "b": 4.698, "c": 27.587}, "sites": [["Ti", "2a", 0, 0, 0], ["Ti", "4i", 0, 0, 0.3338], ["Ta", "4i", 0, 0, 0.167], ["Nb", "2c", 0.5, 0.5, 0], ["Nb", "4j", 0.5, 0, 0.0851], ["Nb", "4j", 0.5, 0, 0.2488], ["Nb", "4j", 0.5, 0, 0.4186]], "relaxed_in": "r²SCAN", "starting_structure": "a calculated one from the Alexandria database"}, "ground_state": {"method": "r²SCAN", "program": "our DFT code", "energy_above_hull_meV_per_atom": 43, "magnetic_order": "none"}, "notes_on_the_results": {"notes": ["Within 1.5 eV of the Fermi level the density of states, per eV and atom and averaged over about 0.1 eV, is highest (1.91) at −1.20 eV. It stays above half of that from −1.58 to +0.62 eV, which reaches beyond those 1.5 eV. Within 1.5 eV of the Fermi level it is lowest (0.39) at +1.20 eV."]}, "run_times": {"this_property": ["Our DFT code, r²SCAN single point with density of states (12 atoms, 11×11×11 k-mesh, 20×20×20 k-mesh for the density of states): 2.2 min on 16 vCPUs (AMD EPYC)."]}}